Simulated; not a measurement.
{"material": "amorphous SiO₂/largely crystalline HfO₂ with an oxide layer of 50% Ba and 50% Dy", "family": "dipole layers between amorphous silica and largely crystalline hafnia", "design": {"dopant": "Dy", "codopant": "Ba", "share": 50}, "added_cations_1e14_per_cm2": {"Ba": 3.63, "Dy": 3.63}, "method": "Learned potentials made this structure. NEP89 quenched the two films, and PET-MAD relaxed them, and then, with every mass set to 25 u, melted the middle of the stack at 5000 K, held it at 3200 K for 4.5 ps, cooled it to 1400 K in 9 ps and then to 100 K, and relaxed it. r²SCAN in our DFT code at 500 eV (PAW, Γ point, dipole correction) then relaxed it for up to 12 steps, towards 0.12 eV/Å. Atoms tagged 0 stayed where the potentials put them, and those tagged 2 moved as one body. The undoped stacks' and crystalline oxides' values were calculated beforehand in our DFT code, with the same PAW files. A threshold shift is the vacuum step of a blank, which is the same stack with a layer of HfO₂, less this stack's. The learned potential is poor for open 4f shells, so it melted Y in place of Dy, and only the DFT relaxation tells the two apart. There Dy is trivalent, with its 4f electrons held in the core, so their levels are left out of the gap.", "check_against_measurements": "This method missed its check: for six elements, differences between mean shifts were 0.32 V off, where 0.25 was allowed and predicting no change gives 0.44. That supports a large change's direction, and not its size. The other quantities are unchecked. No measured shift was compared for Ba. Measured with Dy alone, in other stacks: about −0.25 V from a 1 nm cap, of which an unknown share reached the interface (Van Elshocht et al., Journal of Vacuum Science and Technology B 27, 209, 2009).", "limits": "There is no silicon channel, gate metal or fixed charge, and the layer was put at the interface by hand. The potentials have no explicit long-range electrostatics. PET-MAD's energies favour large dipoles more than r²SCAN's do, so it probably exaggerates differences between layers. The slab's free faces can set its gap. The melt's height is fixed by an assumed volume for each oxide, which the added thickness mostly repeats.", "note": "This is one small glass. Its step scatters from glass to glass by 0.6 to 1.2 V, depending on the layer, so only the mean of many is a prediction. A state's shares are as our DFT code divides it among the atoms, and another division would give other shares.", "caution": "Some of these results are doubtful; see the notes after them.", "zero_of_the_shifts": "The blank only adds HfO₂ to HfO₂, which should shift nothing, yet its vacuum step lies 0.26 ± 0.05 V from that of the stack with no layer, for an unknown cause. So the zero of these shifts is unsure by about that much, and those from the blank were mostly more negative than the measured ones.", "threshold_shift_of_all_cells_V": {"mean": -0.98, "standard_error": 0.08, "cells": 128, "mean_from_the_stack_with_no_layer": -0.715}, "r2SCAN": {"vacuum_step_hafnia_less_silica_eV": -3.017, "slab_gap_eV": 1.828, "highest_filled_state_shares": {"O": 0.95, "Si": 0.05, "Hf": 0.0, "Ba": 0.0, "Dy": 0.0}, "lowest_empty_state_shares": {"O": 0.44, "Si": 0.0, "Hf": 0.49, "Ba": 0.02, "Dy": 0.04}, "threshold_shift_V": 2.049, "largest_force_left_eV_per_angstrom": 0.107, "dopants": {"Ba": {"effective_coordination_number": 5.02, "oxygen_bond_angstrom": 2.641, "share_of_its_oxygens_on_Si": 0.84, "share_of_its_oxygens_on_Hf": 0.16}, "Dy": {"effective_coordination_number": 4.89, "oxygen_bond_angstrom": 2.22, "share_of_its_oxygens_on_Si": 0.35, "share_of_its_oxygens_on_Hf": 0.65}}, "Si_O_Si_bridges": 42, "oxygens_on_one_Si": 12, "O_O_bonds": 0}, "structure_from_the_learned_potentials": {"cell_angstrom": [10.5, 10.5, 30.0], "elements": "O O O Si O O Si O O Si Si Si O O Si Si O Si O Si O Si Si Si O O Si O Si O O O Si Si O O Si O O Si O O Si O O O O O O O O O O Si O Si Si O O Si O O O O O O O O Si O O O O Hf Hf O O O O O O O O Hf Hf O O Hf O O O Hf O O O O Hf Hf O O O O Hf O Hf O O O Hf O Hf Hf O O O O O Hf Hf Hf O O O Hf Hf O O Hf O Hf O O O Hf O Hf O O O O Hf O Hf O O Ba O O O Dy Ba O O O Ba O O O Ba Dy Dy Dy", "tags": "011011110011110001000010000011011101011110111101000011001110011110001010212112212221211212111111112222111222212212111221122122111222221121122211111111111111111111", "positions_angstrom": [[9.99, 1.163, 5.613], [6.911, 1.042, 11.274], [4.362, 9.153, 13.401], [6.334, 0.602, 7.403], [10.32, 8.456, 9.594], [8.095, 7.852, 12.269], [8.334, 4.221, 13.193], [0.298, 9.572, 12.014], [8.33, 4.993, 8.105], [7.31, 4.896, 9.37], [0.917, 1.913, 9.368], [4.773, 9.093, 10.003], [8.794, 10.204, 10.599], [0.147, 2.71, 10.55], [10.016, 8.405, 7.994], [2.273, 7.023, 7.223], [2.165, 5.665, 6.325], [7.034, 6.724, 11.95], [5.89, 4.426, 8.689], [10.462, 2.546, 6.402], [2.137, 4.033, 8.394], [7.879, 7.685, 6.18], [3.286, 2.909, 17.239], [8.198, 4.75, 6.489], [9.816, 9.944, 7.493], [5.176, 10.099, 6.851], [4.969, 8.501, 7.073], [7.59, 0.715, 6.384], [6.617, 2.616, 11.23], [7.184, 6.127, 10.405], [8.616, 7.689, 7.617], [5.004, 2.614, 10.879], [0.664, 3.678, 11.739], [10.368, 9.811, 10.512], [2.608, 6.528, 8.748], [8.486, 4.003, 14.791], [9.007, 10.452, 6.168], [1.981, 1.929, 17.257], [7.544, 3.523, 10.266], [7.248, 10.31, 10.306], [3.479, 0.854, 12.064], [3.49, 7.952, 6.628], [4.077, 7.806, 12.468], [1.73, 4.732, 10.995], [0.713, 0.34, 9.63], [5.404, 1.015, 13.939], [8.546, 9.016, 5.416], [0.113, 5.786, 9.369], [6.987, 0.029, 8.768], [0.841, 7.789, 7.272], [8.214, 6.169, 5.646], [1.482, 3.083, 6.041], [3.72, 8.364, 10.969], [4.073, 0.278, 13.482], [6.249, 7.796, 6.335], [5.566, 3.624, 7.29], [1.591, 5.299, 9.364], [5.463, 6.962, 12.346], [2.549, 2.002, 9.768], [2.477, 4.132, 6.81], [10.492, 2.224, 7.985], [7.254, 3.032, 12.71], [6.24, 9.127, 10.752], [4.378, 0.156, 9.735], [2.842, 7.075, 13.134], [5.664, 2.043, 7.603], [4.088, 3.887, 6.662], [4.992, 8.235, 8.662], [3.826, 1.446, 10.599], [6.736, 4.058, 6.242], [9.73, 4.373, 12.34], [9.41, 3.754, 6.059], [3.583, 0.321, 22.57], [9.129, 0.318, 17.116], [2.17, 5.578, 23.055], [0.25, 8.928, 17.353], [10.236, 8.949, 20.385], [8.791, 2.079, 24.535], [8.793, 9.075, 24.536], [0.028, 3.521, 18.766], [1.055, 0.328, 22.77], [6.306, 3.83, 22.77], [0.733, 9.079, 24.582], [6.306, 2.158, 18.807], [10.087, 0.328, 24.162], [10.472, 0.521, 18.837], [2.502, 5.532, 20.788], [2.171, 9.078, 23.055], [4.762, 2.27, 17.37], [8.792, 5.58, 24.537], [1.287, 3.005, 13.041], [9.145, 3.796, 20.368], [7.694, 9.057, 20.984], [8.052, 10.274, 18.825], [10.299, 5.631, 17.049], [5.283, 7.321, 18.881], [3.721, 7.326, 20.427], [9.099, 0.37, 20.464], [8.834, 7.322, 22.578], [3.541, 9.076, 24.528], [8.835, 0.323, 22.579], [0.732, 2.079, 24.583], [1.277, 9.201, 19.088], [2.437, 8.993, 20.936], [9.071, 7.306, 20.546], [6.307, 0.33, 22.77], [3.582, 3.825, 22.572], [1.054, 3.828, 22.767], [4.834, 7.328, 24.157], [7.736, 5.572, 20.975], [7.423, 9.079, 23.063], [2.169, 2.079, 23.055], [4.98, 9.023, 20.754], [5.98, 2.078, 24.583], [5.027, 5.674, 20.83], [7.732, 2.05, 20.562], [10.261, 2.068, 20.787], [4.834, 0.327, 24.155], [10.087, 3.827, 24.161], [1.297, 2.008, 19.27], [2.49, 2.181, 20.896], [1.056, 7.327, 22.769], [6.308, 7.33, 22.772], [3.949, 3.919, 20.49], [4.834, 3.828, 24.156], [5.981, 5.578, 24.584], [7.867, 7.321, 18.918], [6.465, 8.995, 19.352], [2.328, 7.463, 18.806], [7.421, 2.079, 23.062], [3.54, 2.076, 24.526], [3.541, 5.579, 24.527], [0.734, 5.577, 24.582], [10.087, 7.327, 24.161], [5.428, 4.048, 18.983], [6.481, 5.686, 19.395], [3.584, 7.324, 22.57], [4.983, 2.121, 20.541], [2.574, 0.248, 19.08], [8.832, 3.826, 22.579], [7.422, 5.579, 23.064], [5.981, 9.08, 24.583], [3.997, 0.326, 20.493], [7.937, 4.202, 18.75], [7.737, 1.916, 17.315], [2.228, 8.424, 15.155], [8.312, 9.481, 16.002], [2.826, 3.761, 18.658], [10.196, 5.69, 20.261], [9.436, 7.545, 16.268], [8.497, 9.972, 13.405], [10.096, 1.69, 15.968], [10.439, 7.795, 14.549], [2.836, 0.445, 14.552], [5.702, 3.13, 14.941], [7.405, 5.517, 13.006], [3.138, 3.634, 15.809], [5.5, 0.232, 18.968], [0.295, 6.999, 11.976], [1.22, 5.485, 18.697], [1.581, 2.13, 14.945], [9.218, 3.662, 16.832]]}, "structure_after_r2SCAN": {"cell_angstrom": [10.5, 10.5, 30.0], "elements": "O O O Si O O Si O O Si Si Si O O Si Si O Si O Si O Si Si Si O O Si O Si O O O Si Si O O Si O O Si O O Si O O O O O O O O O O Si O Si Si O O Si O O O O O O O O Si O O O O Hf Hf O O O O O O O O Hf Hf O O Hf O O O Hf O O O O Hf Hf O O O O Hf O Hf O O O Hf O Hf Hf O O O O O Hf Hf Hf O O O Hf Hf O O Hf O Hf O O O Hf O Hf O O O O Hf O Hf O O Ba O O O Dy Ba O O O Ba O O O Ba Dy Dy Dy", "tags": "011011110011110001000010000011011101011110111101000011001110011110001010212112212221211212111111112222111222212212111221122122111222221121122211111111111111111111", "positions_angstrom": [[9.99, 1.163, 5.613], [6.956, 1.041, 11.282], [4.434, 9.212, 13.392], [6.334, 0.602, 7.403], [10.332, 8.452, 9.588], [8.252, 7.858, 12.201], [8.377, 4.222, 13.143], [0.399, 9.596, 11.952], [8.33, 4.993, 8.105], [7.31, 4.896, 9.37], [0.955, 1.904, 9.327], [4.831, 9.088, 10.006], [8.859, 10.253, 10.57], [0.19, 2.666, 10.539], [10.016, 8.405, 7.994], [2.273, 7.023, 7.223], [2.165, 5.665, 6.325], [7.146, 6.759, 11.942], [5.89, 4.426, 8.689], [10.462, 2.546, 6.402], [2.137, 4.033, 8.394], [7.879, 7.685, 6.18], [3.331, 2.751, 17.142], [8.198, 4.75, 6.489], [9.816, 9.944, 7.493], [5.176, 10.099, 6.851], [4.969, 8.501, 7.073], [7.59, 0.715, 6.384], [6.632, 2.608, 11.197], [7.197, 6.113, 10.419], [8.616, 7.689, 7.617], [5.021, 2.596, 10.863], [0.698, 3.673, 11.692], [10.426, 9.826, 10.461], [2.608, 6.528, 8.748], [8.529, 3.954, 14.738], [9.007, 10.452, 6.168], [2.033, 1.77, 17.167], [7.562, 3.505, 10.232], [7.302, 10.319, 10.297], [3.439, 0.852, 12.023], [3.49, 7.952, 6.628], [4.193, 7.835, 12.491], [1.781, 4.711, 10.977], [0.783, 0.323, 9.562], [5.27, 1.177, 13.946], [8.546, 9.016, 5.416], [0.13, 5.777, 9.409], [6.987, 0.029, 8.768], [0.841, 7.789, 7.272], [8.214, 6.169, 5.646], [1.482, 3.083, 6.041], [3.799, 8.348, 10.993], [4.036, 0.314, 13.447], [6.249, 7.796, 6.335], [5.566, 3.624, 7.29], [1.607, 5.295, 9.358], [5.605, 7.038, 12.4], [2.588, 2.003, 9.717], [2.477, 4.132, 6.81], [10.492, 2.224, 7.985], [7.244, 3.086, 12.67], [6.307, 9.121, 10.744], [4.415, 0.141, 9.74], [3.013, 7.036, 13.186], [5.664, 2.043, 7.603], [4.088, 3.887, 6.662], [4.992, 8.235, 8.662], [3.841, 1.436, 10.567], [6.736, 4.058, 6.242], [9.76, 4.359, 12.288], [9.41, 3.754, 6.059], [3.681, 0.131, 22.442], [9.19, 0.13, 17.017], [2.268, 5.388, 22.927], [0.267, 8.732, 17.283], [10.305, 8.764, 20.282], [8.889, 1.889, 24.406], [8.891, 8.885, 24.408], [0.102, 3.346, 18.647], [1.153, 0.138, 22.642], [6.404, 3.639, 22.642], [0.831, 8.889, 24.454], [6.33, 1.907, 18.64], [10.185, 0.137, 24.034], [10.533, 0.339, 18.737], [2.595, 5.344, 20.678], [2.269, 8.888, 22.927], [4.813, 2.123, 17.222], [8.89, 5.389, 24.409], [1.312, 3.007, 13.004], [9.216, 3.635, 20.218], [7.76, 8.867, 20.861], [8.088, 10.109, 18.724], [10.396, 5.47, 16.914], [5.335, 7.124, 18.739], [3.796, 7.125, 20.289], [9.156, 0.206, 20.338], [8.932, 7.132, 22.449], [3.639, 8.886, 24.4], [8.933, 0.133, 22.451], [0.83, 1.889, 24.455], [1.325, 9.008, 18.974], [2.527, 8.812, 20.812], [9.142, 7.127, 20.411], [6.405, 0.14, 22.641], [3.68, 3.635, 22.444], [1.152, 3.638, 22.639], [4.932, 7.138, 24.029], [7.82, 5.387, 20.852], [7.521, 8.889, 22.934], [2.267, 1.889, 22.926], [5.062, 8.822, 20.631], [6.078, 1.888, 24.455], [5.116, 5.489, 20.702], [7.808, 1.892, 20.425], [10.334, 1.897, 20.678], [4.932, 0.137, 24.027], [10.185, 3.637, 24.033], [1.359, 1.824, 19.166], [2.571, 1.987, 20.783], [1.154, 7.137, 22.641], [6.406, 7.139, 22.644], [4.052, 3.721, 20.372], [4.932, 3.638, 24.028], [6.079, 5.388, 24.456], [7.93, 7.15, 18.8], [6.528, 8.8, 19.221], [2.397, 7.282, 18.686], [7.519, 1.889, 22.934], [3.638, 1.886, 24.397], [3.639, 5.389, 24.398], [0.832, 5.387, 24.453], [10.185, 7.137, 24.033], [5.544, 3.831, 18.889], [6.564, 5.5, 19.266], [3.682, 7.134, 22.442], [5.054, 1.897, 20.413], [2.619, 0.058, 18.96], [8.93, 3.636, 22.451], [7.52, 5.389, 22.936], [6.079, 8.89, 24.455], [4.053, 0.111, 20.357], [8.057, 4.121, 18.597], [7.843, 1.751, 17.276], [2.356, 8.373, 15.163], [8.36, 9.305, 15.921], [2.914, 3.586, 18.573], [10.283, 5.532, 20.111], [9.506, 7.374, 16.094], [8.742, 9.961, 13.343], [10.124, 1.509, 15.853], [10.566, 7.79, 14.464], [2.757, 0.363, 14.485], [5.59, 3.354, 14.75], [7.516, 5.571, 13.032], [3.119, 3.572, 15.775], [5.51, 0.007, 18.802], [0.416, 6.998, 11.888], [1.291, 5.298, 18.54], [1.578, 2.068, 14.861], [9.263, 3.499, 16.723]]}, "notes_on_the_results": {"known_limit": "Where our DFT code holds a lanthanide's 4f shell in the core, it uses pslibrary's PAW files with an added f projector. That projector was set by agreement with VASP, so a repeat in VASP isn't wholly independent. "}, "run_times": ["melt and quench of 2 cells with the learned potential PET-MAD, 64 runs (162 atoms): 2,044 to 5,319 s each on 4 vCPUs (AMD EPYC, Intel Xeon).", "r²SCAN relaxation in our DFT code, 128 runs (162 atoms): 120 to 1,355 s each on 16 vCPUs (AMD EPYC, Intel Xeon).", "HSE06 single point in our DFT code, 4 runs (162 atoms): 487 to 841 s each on 16 vCPUs (AMD EPYC)."]}